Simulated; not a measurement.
{"formula": "Cu6SnWS8", "space_group": "F-43m", "property": "doping limits", "method": {"name": "r²SCAN supercells of the charged native defects, at one k-point, corrected for their size, and set against HSE06's band edges", "program": "VASP 6.6.1, with our DFT code for the band edges and the permittivity, and pydefect 0.10.1 for the correction", "known_error": "Where two crystals' limits differed by 0.75 eV or more, the one with the lower value had reached the higher measured carrier density in 26 of 26 p-type pairs, mostly against three oxides, and 36 of 47 n-type ones, and in wide gaps the limits can be too hopeful by 0.7 eV or more."}, "notes": ["A limit is the Fermi level at which the first of these native defects costs nothing, and says nothing of whether a dopant dissolves or is shallow.", "The remaining notes are on the crystal's structure and ground state.", "r²SCAN puts Cu's and Ag's filled d levels too high, so such a compound's gap is typically 0.6 to 1.1 eV too narrow, and can close."], "caution": "The crystal's structure or ground state is in some doubt; see the notes after the results.", "values": {"host_band_gap_eV": 1.6, "p_type_limit_above_valence_band_eV": -0.16, "n_type_limit_below_conduction_band_eV": -0.15, "growth_for_these_limits": "the best for each doping"}, "structure": {"cell": {"a": 10.808}, "sites": [["Cu", "24f", 0.2515, 0, 0], ["Sn", "4c", 0.25, 0.25, 0.25], ["W", "4a", 0, 0, 0], ["S", "16e", 0.3803, 0.3803, 0.3803], ["S", "16e", 0.8795, 0.8795, 0.8795]], "relaxed_in": "r²SCAN", "starting_structure": "a calculated one from the Materials Cloud three-dimensional crystals database, as copied in the data set Massive Atomic Diversity"}, "ground_state": {"method": "r²SCAN", "program": "our DFT code", "energy_above_hull_meV_per_atom": 0, "magnetic_order": "none"}, "notes_on_the_results": {"notes": ["The limits are from vacancies of Cu, Sn, W and S; interstitial Cu, Sn, W and S; the antisites S on Cu, S on W, S on Sn, Cu on S, W on S, W on Cu, W on Sn, Sn on Cu, Cu on W, Cu on Sn, Sn on S and Sn on W. Net charges are in brackets, with any spin. With its electrons paired, each is taken at its usual charges, or, if it has none, at growing charges of both signs, up to one that is too great for it, and beyond 4 only as far as its ions' full charges lead. Unpaired electrons are tried where one of those states has a level for them. A listed state needn't be the defect's stable one anywhere in the gap, and at a high charge may include carriers that the host traps beside it. The supercell has 64 atoms, and its images lie 10.8 Å apart. There, at one mean-value k-point, away from Γ, VASP relaxed 150 defect structures with PBEsol, and then, with r²SCAN, each defect's best at each charge that it held. A relaxation stops, often at its first step in the second functional, once it is predicted to gain under 4 meV more in the first or 8 meV in the second, and that gain is counted. One that runs out of steps may have up to 50 meV left. The size correction (after Kumagai and Oba) uses a static permittivity of 8.4.", "Aligned by the mean electrostatic potential, HSE06's valence-band top lies 0.66 eV below r²SCAN's, and its conduction-band bottom 0.14 eV above r²SCAN's, whose gap is 0.80 eV with the supercell's settings. These values leave out spin–orbit coupling, which narrows the ground state's gap by 0.03 eV. The chemical potentials are bounded by the crystal's competing phases, calculated in our DFT code with r²SCAN at 0 K. Any lower form of its own formula is ignored.", "p-type limit: −0.16 eV, counted from the valence-band top into the gap, and so inside the band. Only with the Fermi level there would W on Sn (2+) cost nothing. By HSE06's edges that is too near the edge to tell whether p-type doping is hindered. This is in the growth that favours p-type doping most, with chemical potentials, counted from the elements at 0 K, of −0.52 eV for Cu, −1.72 eV for Sn, −2.62 eV for W and −0.05 eV for S, in equilibrium with solid WS₂ from the Materials Project, solid Cu₃SnS₄ from Alexandria and solid CuS from the Materials Project. The limit depends on how stable solid Cu₃SnS₄ really is, for which only a predicted structure was used.", "In that growth, with the Fermi level at the valence-band top, the formation energies, in the order in which the donors would pin it, are 0.32 eV for W on Sn (2+), 0.54 eV for interstitial Cu (+), 2.73 eV for W on Cu (3+), 0.93 eV for W on Sn (+, spin 1/2), 2.32 eV for interstitial Sn (2+), 1.22 eV for S on Sn (+, spin 1/2), 2.62 eV for W on Cu (2+, spin 1/2), 4.80 eV for interstitial W (3+, spin 3/2), 8.54 eV for W on S (5+, spin 1/2), 6.86 eV for interstitial W (4+), 11.86 eV for interstitial W (6+), 8.46 eV for W on S (4+), 2.14 eV for Sn on Cu (+), 2.46 eV for Cu on S (+), 5.05 eV for interstitial W (2+, spin 1), 2.54 eV for S on Cu (+), 7.66 eV for W on S (3+, spin 1/2), 5.26 eV for S on W (2+), 3.57 eV for interstitial Sn (+, spin 1/2), 7.77 eV for W on S (2+, spin 1), 4.82 eV for S on W (+, spin 1/2) and 5.75 eV for interstitial W (+, spin 1/2). Where a defect costs more at a greater charge, by these energies it never takes that charge with the Fermi level in the gap. W on Sn (2+) has 4 S at 2.25 Å, where Sn had 4 S at 2.44 Å.", "n-type limit: −0.15 eV, counted from the conduction-band bottom into the gap, and so inside the band. Only with the Fermi level there would the Cu vacancy (−) cost nothing. By HSE06's edges that is too near the edge to tell whether n-type doping is hindered. This is in the growth that favours n-type doping most, with chemical potentials, counted from the elements at 0 K, of 0.00 eV for Cu, −0.17 eV for Sn, −1.06 eV for W and −0.83 eV for S, in equilibrium with elemental Cu, solid WS₂ from the Materials Project and solid Cu₃SnS₄ from Alexandria.", "In that growth, with the Fermi level at the conduction-band bottom, the formation energies, in the order in which the acceptors would pin it, are 0.15 eV for the Cu vacancy (−), 0.85 eV for Cu on Sn (2−, spin 1/2), 1.32 eV for Cu on Sn (3−), 2.50 eV for Cu on W (3−, spin 1), 1.73 eV for Cu on W (2−, spin 3/2), 1.75 eV for Sn on W (2−), 3.71 eV for Cu on W (4−, spin 1/2), 3.87 eV for the Sn vacancy (4−), 1.95 eV for the S vacancy (2−), 5.22 eV for Cu on W (5−), 3.23 eV for the Sn vacancy (3−, spin 1/2), 5.76 eV for the W vacancy (5−, spin 1/2), 7.38 eV for the W vacancy (6−), 3.73 eV for Cu on S (3−), 2.53 eV for Sn on S (2−), 2.55 eV for Cu on S (2−, spin 1/2), 5.97 eV for S on W (4−), 4.84 eV for S on W (3−, spin 1/2), 9.91 eV for S on W (6−), 1.68 eV for Cu on W (−, spin 1), 6.96 eV for W on S (4−), 3.57 eV for the Sn vacancy (2−, spin 1), 1.85 eV for Sn on W (−, spin 1/2), 3.71 eV for interstitial S (2−), 1.92 eV for Cu on S (−), 2.12 eV for Sn on S (−, spin 1/2), 4.27 eV for S on W (2−), 6.84 eV for W on S (3−, spin 1/2), 5.98 eV for W on S (2−), 3.81 eV for the Sn vacancy (−, spin 3/2), 4.14 eV for S on W (−, spin 1/2) and 5.80 eV for W on S (−, spin 1/2). Where a defect costs more at a greater charge, by these energies it never takes that charge with the Fermi level in the gap. Around the Cu vacancy (−), its 4 nearest S (at first 2.31 Å away) move by under 0.05 Å on average, and its nearest W (at first 2.72 Å away) moves by under 0.05 Å on average.", "The S vacancy (2+), the S vacancy (+), interstitial W (5+), interstitial Sn (4+), interstitial Sn (3+), S on Cu (3+), S on Cu (2+), S on W (4+), S on W (3+), S on Sn (2+), Cu on S (3+), Cu on S (2+), W on S (6+), W on S (+), W on Cu (5+), W on Cu (4+), Sn on Cu (3+) and Sn on Cu (2+) are left out, since each doesn't hold that charge here, and takes electrons from the valence band or from distant atoms. The S vacancy (−), the S vacancy (3−), interstitial S (−), S on W (8−), S on W (5−), S on W (7−), Sn on W (4−) and Sn on W (3−) are left out, since each doesn't hold that charge here, and gives electrons to the conduction band or to distant atoms. Whether a defect holds a charge was tested only in PBEsol or r²SCAN, so a state that is left out might be held with the Fermi level between r²SCAN's band edge and HSE06's. Both limits lie beyond r²SCAN's own band edges, so such a state could pin the Fermi level sooner. A hole or an electron in a wide orbital that is made of a band's own states is taken to move with that band's edge from r²SCAN to HSE06. The formation energies above include that change, which is 3.96 eV for interstitial W (6+), 1.32 eV for interstitial W (4+), 0.14 eV for interstitial Sn (+, spin 1/2), 1.32 eV for S on Cu (+), 2.64 eV for S on W (2+), 1.98 eV for S on W (+, spin 1/2), 1.32 eV for W on S (4+), 0.66 eV for W on S (3+, spin 1/2), 0.66 eV for W on S (5+, spin 1/2), 0.66 eV for the Sn vacancy (2−, spin 1), 0.66 eV for the Sn vacancy (−, spin 3/2), 0.28 eV for S on W (6−), 0.28 eV for Cu on S (3−), 0.14 eV for Cu on S (2−, spin 1/2) and 0.14 eV for W on S (3−, spin 1/2).", "The remaining notes are on the crystal's structure and ground state.", "Learned potentials relaxed some other structures of this formula and put them higher, and DFT didn't calculate them, so one may still be lower."]}, "run_times": {"this_property": ["Our DFT code, r²SCAN single point (16 atoms, 3×3×3 k-mesh): 11 s on 4 vCPUs (AMD EPYC).", "Our DFT code, HSE06 single point (16 atoms, 4×4×4 k-mesh): 38 s on 16 vCPUs (AMD EPYC).", "Our DFT code, r²SCAN single point with band energies (16 atoms, 4×4×4 k-mesh, bands at 4 k-points): 13 s on 4 vCPUs (AMD EPYC).", "Our DFT code, r²SCAN DFPT Γ-point phonons, permittivity and Born charges with their ground state (16 atoms, 5×5×5 k-mesh, further k-points of its own for the field's response): 98 s on 16 vCPUs (AMD EPYC).", "pydefect, finite-size charge corrections, 219 runs: 2 to 3 s each on 4 vCPUs, summing to 8.4 min.", "Its runs, timed or not, include those on the perfect crystal, and any on an element, but not those behind its hull of competing phases."]}}